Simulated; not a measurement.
{"formula": "PdPt5", "space_group": "P4/mmm", "property": "Bader charges", "method": {"name": "r²SCAN, with Bader's analysis of the density", "program": "our DFT code", "known_error": "In our tests on over 100 crystals, our DFT code's and VASP's mean charges of an element differed by 0.01 e in the median, and by about 0.3 e at most, in perchlorates, where our DFT code's match a calculation with all the electrons."}, "notes": ["Sites are numbered by element in the order of the structure's list, and are given only where an element's atoms differ by 0.05 e or more.", "A Bader charge is not an oxidation state: in a salt it's usually smaller, and in an alloy it also counts how the atoms share the space.", "Our own script averages the atoms' charges, and gives any maximum of the density on a bond between two like atoms of a non-metal or metalloid to those atoms.", "Electrons between the atoms, as in an electride, count as an atom's unless the density has a maximum there.", "The values leave out spin–orbit coupling."], "caution": "The crystal's structure or ground state is in some doubt; see the notes after the results.", "structure": {"cell": {"a": 2.782, "c": 11.804}, "sites": [["Pd", "1a", 0, 0, 0], ["Pt", "1d", 0.5, 0.5, 0.5], ["Pt", "2g", 0, 0, 0.3329], ["Pt", "2h", 0.5, 0.5, 0.1658]], "relaxed_in": "r²SCAN", "starting_structure": "a calculated one from the Alexandria database"}, "values": {"mean_charges_e": {"Pd": 0.13, "Pt": -0.03}, "charges_of_unlike_sites_e": {"Pt1": 0.0, "Pt2": 0.01, "Pt3": -0.07}, "mean_basin_volumes_Å3": {"Pd": 13.9, "Pt": 15.5}}, "ground_state": {"method": "r²SCAN", "program": "our DFT code", "energy_above_hull_meV_per_atom": 13, "magnetic_order": "ferromagnetic", "kind_of_order_is_decided_in_this_method": false}, "notes_on_the_results": {"notes": ["The remaining notes are on the crystal's structure and ground state.", "The magnetic order is undecided, since the lowest states are too close to rank with confidence. DFT often gives a metal weak moments that the real one lacks, so this one's may not be real.", "Spin–orbit coupling takes the ground state's largest spin moment from 0.29 to 0.16 μB."]}, "run_times": {"this_property": ["Our DFT code, r²SCAN single point with Bader charges (6 atoms, 972 k-points, spin-polarised): 54 s on 4 vCPUs (AMD EPYC)."]}}